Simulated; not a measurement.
{"formula": "RbLi2(BH4)3", "space_group": "P6_222", "property": "infrared spectrum", "method": {"name": "r²SCAN, from the harmonic vibrations at Γ and the Born charges", "program": "dft", "known_error": "In our tests of r²SCAN on 200 measured infrared and Raman lines of 41 crystals, half of the frequencies were within 1.6% and nine in ten within 7%, soft ones worst, but no intensity was compared with a measurement."}, "notes": ["By symmetry, the optical modes are 11A1 + 25E2, seen in Raman spectra alone; 13A2, seen in infrared spectra alone; 28E1, seen in both Raman and infrared spectra; and 15B1 + 14B2, seen in neither.", "Only a few kinds of bond are examined in naming a mode's motion, so it may also stretch others.", "The lines are at their harmonic, transverse frequencies, and a negative one is imaginary. Stability away from Γ wasn't calculated. Intensities are areas, averaged over directions and for a mole of the formula as it's written. A relative one has the largest as 100, and is null where symmetry forbids the line. Brackets give the direction of the field that is absorbed. Only the main shares of the kinetic energy are given.", "The remaining notes are on the crystal's structure and ground state.", "The gap in r²SCAN is typically 20 to 30% too narrow, by our tests."], "caution": "Some of these results are doubtful; see the notes after them.", "structure": {"cell": {"a": 7.314, "c": 11.61}, "sites": [["Rb", "3c", 0.5, 0, 0], ["Li", "6i", 0.1345, 0.269, 0], ["B", "3b", 0, 0, 0.5], ["B", "6f", 0.5, 0, 0.2946], ["H", "12k", 0.0395, 0.1524, 0.7739], ["H", "12k", 0.0769, 0.4226, 0.3091], ["H", "12k", 0.1403, 0.507, 0.9011]], "relaxed_in": "r²SCAN", "starting_structure": "a calculated one from the Materials Cloud three-dimensional crystals database, as copied in the data set Massive Atomic Diversity"}, "values": {"infrared_active_lines": 41, "strongest_line_cm-1": null, "as_calculated_for_the_unstable_structure": {"strongest_line_cm-1": 2416, "its_intensity_km_per_mol": 1027, "total_intensity_km_per_mol": 5878, "highest_polar_longitudinal_frequency_cm-1": 2481, "lines": [{"frequency_cm-1": -276, "symmetry": "B2", "relative_intensity": null, "raman_active": false, "kinetic_energy": "H 96%", "motion": "turns BH₄ groups"}, {"frequency_cm-1": -198, "symmetry": "E1 (⊥ c)", "relative_intensity": 0, "raman_active": true, "kinetic_energy": "H 92%", "motion": "turns BH₄ groups"}, {"frequency_cm-1": -95, "symmetry": "A2 (∥ c)", "relative_intensity": 8, "raman_active": false, "kinetic_energy": "H 72%, B 18%", "motion": "turns BH₄ groups"}, {"frequency_cm-1": -85, "symmetry": "E2", "relative_intensity": null, "raman_active": true, "kinetic_energy": "H 67%", "motion": "turns BH₄ groups"}, {"frequency_cm-1": 29, "symmetry": "B1", "relative_intensity": null, "raman_active": false, "kinetic_energy": "Li 30%, H 28%, Rb 23%"}, {"frequency_cm-1": 32, "symmetry": "B2", "relative_intensity": null, "raman_active": false, "kinetic_energy": "Rb 94%"}, {"frequency_cm-1": 36, "symmetry": "E1 (⊥ c)", "relative_intensity": 0, "raman_active": true, "kinetic_energy": "Rb 86%"}, {"frequency_cm-1": 51, "symmetry": "B1", "relative_intensity": null, "raman_active": false, "kinetic_energy": "Rb 64%, H 17%"}, {"frequency_cm-1": 63, "symmetry": "E1 (⊥ c)", "relative_intensity": 4, "raman_active": true, "kinetic_energy": "B 33%, Rb 32%, H 18%"}, {"frequency_cm-1": 81, "symmetry": "E2", "relative_intensity": null, "raman_active": true, "kinetic_energy": "Rb 84%"}, {"frequency_cm-1": 92, "symmetry": "B2", "relative_intensity": null, "raman_active": false, "kinetic_energy": "B 49%, Li 28%, H 20%", "motion": "shifts BH₄ groups"}, {"frequency_cm-1": 104, "symmetry": "A2 (∥ c)", "relative_intensity": 1, "raman_active": false, "kinetic_energy": "Rb 38%, B 26%, Li 26%"}, {"frequency_cm-1": 113, "symmetry": "B1", "relative_intensity": null, "raman_active": false, "kinetic_energy": "B 47%, Li 25%, H 18%", "motion": "shifts BH₄ groups"}, {"frequency_cm-1": 119, "symmetry": "E1 (⊥ c)", "relative_intensity": 0, "raman_active": true, "kinetic_energy": "B 42%, H 26%, Li 23%", "motion": "shifts BH₄ groups"}, {"frequency_cm-1": 123, "symmetry": "E1 (⊥ c)", "relative_intensity": 0, "raman_active": true, "kinetic_energy": "Li 53%, B 22%, H 17%"}, {"frequency_cm-1": 145, "symmetry": "E2", "relative_intensity": null, "raman_active": true, "kinetic_energy": "B 50%, Li 28%, H 21%", "motion": "shifts BH₄ groups"}, {"frequency_cm-1": 146, "symmetry": "E1 (⊥ c)", "relative_intensity": 0, "raman_active": true, "kinetic_energy": "B 56%, Li 22%, H 22%", "motion": "shifts BH₄ groups"}, {"frequency_cm-1": 162, "symmetry": "B1", "relative_intensity": null, "raman_active": false, "kinetic_energy": "B 52%, Li 26%, H 22%", "motion": "shifts BH₄ groups"}, {"frequency_cm-1": 166, "symmetry": "A2 (∥ c)", "relative_intensity": 35, "raman_active": false, "kinetic_energy": "Li 53%, H 28%, B 19%"}, {"frequency_cm-1": 190, "symmetry": "E1 (⊥ c)", "relative_intensity": 26, "raman_active": true, "kinetic_energy": "Li 44%, B 28%, H 27%"}, {"frequency_cm-1": 199, "symmetry": "A1", "relative_intensity": null, "raman_active": true, "kinetic_energy": "B 74%, H 25%", "motion": "shifts BH₄ groups"}, {"frequency_cm-1": 206, "symmetry": "E1 (⊥ c)", "relative_intensity": 0, "raman_active": true, "kinetic_energy": "H 51%, B 40%"}, {"frequency_cm-1": 208, "symmetry": "B2", "relative_intensity": null, "raman_active": false, "kinetic_energy": "B 68%, H 23%", "motion": "shifts BH₄ groups"}, {"frequency_cm-1": 208, "symmetry": "E2", "relative_intensity": null, "raman_active": true, "kinetic_energy": "B 65%, H 30%", "motion": "shifts BH₄ groups"}, {"frequency_cm-1": 209, "symmetry": "A2 (∥ c)", "relative_intensity": 2, "raman_active": false, "kinetic_energy": "B 59%, H 36%", "motion": "shifts BH₄ groups"}, {"frequency_cm-1": 216, "symmetry": "B1", "relative_intensity": null, "raman_active": false, "kinetic_energy": "B 61%, H 21%, Li 18%", "motion": "shifts BH₄ groups"}, {"frequency_cm-1": 217, "symmetry": "B2", "relative_intensity": null, "raman_active": false, "kinetic_energy": "B 49%, Li 35%, H 16%", "motion": "shifts BH₄ groups"}, {"frequency_cm-1": 222, "symmetry": "E1 (⊥ c)", "relative_intensity": 5, "raman_active": true, "kinetic_energy": "H 48%, B 48%", "motion": "shifts BH₄ groups"}, {"frequency_cm-1": 230, "symmetry": "B1", "relative_intensity": null, "raman_active": false, "kinetic_energy": "H 75%", "motion": "turns BH₄ groups"}, {"frequency_cm-1": 235, "symmetry": "E1 (⊥ c)", "relative_intensity": 2, "raman_active": true, "kinetic_energy": "H 75%, B 17%", "motion": "turns BH₄ groups"}, {"frequency_cm-1": 236, "symmetry": "B2", "relative_intensity": null, "raman_active": false, "kinetic_energy": "H 93%", "motion": "turns BH₄ groups"}, {"frequency_cm-1": 239, "symmetry": "E1 (⊥ c)", "relative_intensity": 10, "raman_active": true, "kinetic_energy": "B 45%, H 44%", "motion": "shifts BH₄ groups"}, {"frequency_cm-1": 247, "symmetry": "E2", "relative_intensity": null, "raman_active": true, "kinetic_energy": "Li 46%, B 37%, H 16%"}, {"frequency_cm-1": 283, "symmetry": "E1 (⊥ c)", "relative_intensity": 4, "raman_active": true, "kinetic_energy": "H 90%", "motion": "turns BH₄ groups"}, {"frequency_cm-1": 287, "symmetry": "E2", "relative_intensity": null, "raman_active": true, "kinetic_energy": "B 43%, Li 28%, H 28%", "motion": "shifts BH₄ groups"}, {"frequency_cm-1": 303, "symmetry": "B1", "relative_intensity": null, "raman_active": false, "kinetic_energy": "H 90%", "motion": "turns BH₄ groups"}, {"frequency_cm-1": 304, "symmetry": "E2", "relative_intensity": null, "raman_active": true, "kinetic_energy": "Li 90%"}, {"frequency_cm-1": 312, "symmetry": "A2 (∥ c)", "relative_intensity": 6, "raman_active": false, "kinetic_energy": "Li 70%, H 28%"}, {"frequency_cm-1": 321, "symmetry": "A1", "relative_intensity": null, "raman_active": true, "kinetic_energy": "Li 100%"}, {"frequency_cm-1": 325, "symmetry": "E2", "relative_intensity": null, "raman_active": true, "kinetic_energy": "Li 66%, H 17%, B 16%"}, {"frequency_cm-1": 354, "symmetry": "B2", "relative_intensity": null, "raman_active": false, "kinetic_energy": "B 57%, Li 22%, H 21%", "motion": "shifts BH₄ groups"}, {"frequency_cm-1": 356, "symmetry": "E1 (⊥ c)", "relative_intensity": 18, "raman_active": true, "kinetic_energy": "B 59%, H 21%, Li 20%", "motion": "shifts BH₄ groups"}, {"frequency_cm-1": 381, "symmetry": "B1", "relative_intensity": null, "raman_active": false, "kinetic_energy": "Li 42%, H 38%, B 19%"}, {"frequency_cm-1": 382, "symmetry": "E1 (⊥ c)", "relative_intensity": 25, "raman_active": true, "kinetic_energy": "Li 45%, H 35%, B 20%"}, {"frequency_cm-1": 447, "symmetry": "E2", "relative_intensity": null, "raman_active": true, "kinetic_energy": "H 99%", "motion": "turns BH₄ groups"}, {"frequency_cm-1": 452, "symmetry": "A1", "relative_intensity": null, "raman_active": true, "kinetic_energy": "H 99%", "motion": "turns BH₄ groups"}, {"frequency_cm-1": 503, "symmetry": "E1 (⊥ c)", "relative_intensity": 0, "raman_active": true, "kinetic_energy": "H 99%", "motion": "turns BH₄ groups"}, {"frequency_cm-1": 503, "symmetry": "B2", "relative_intensity": null, "raman_active": false, "kinetic_energy": "H 99%", "motion": "turns BH₄ groups"}, {"frequency_cm-1": 511, "symmetry": "A2 (∥ c)", "relative_intensity": 0, "raman_active": false, "kinetic_energy": "H 72%, Li 28%", "motion": "turns BH₄ groups"}, {"frequency_cm-1": 513, "symmetry": "E2", "relative_intensity": null, "raman_active": true, "kinetic_energy": "H 73%, Li 27%", "motion": "turns BH₄ groups"}, {"frequency_cm-1": 520, "symmetry": "E1 (⊥ c)", "relative_intensity": 10, "raman_active": true, "kinetic_energy": "H 70%, Li 21%", "motion": "turns BH₄ groups"}, {"frequency_cm-1": 520, "symmetry": "B1", "relative_intensity": null, "raman_active": false, "kinetic_energy": "H 69%, Li 22%", "motion": "turns BH₄ groups"}, {"frequency_cm-1": 1086, "symmetry": "E1 (⊥ c)", "relative_intensity": 2, "raman_active": true, "kinetic_energy": "H 83%, B 17%", "motion": "bends BH₄ groups"}, {"frequency_cm-1": 1093, "symmetry": "B1", "relative_intensity": null, "raman_active": false, "kinetic_energy": "H 83%, B 17%", "motion": "bends BH₄ groups"}, {"frequency_cm-1": 1104, "symmetry": "E1 (⊥ c)", "relative_intensity": 7, "raman_active": true, "kinetic_energy": "H 84%, B 16%", "motion": "bends BH₄ groups"}, {"frequency_cm-1": 1105, "symmetry": "B2", "relative_intensity": null, "raman_active": false, "kinetic_energy": "H 84%, B 16%", "motion": "bends BH₄ groups"}, {"frequency_cm-1": 1106, "symmetry": "E1 (⊥ c)", "relative_intensity": 3, "raman_active": true, "kinetic_energy": "H 84%, B 16%", "motion": "bends BH₄ groups"}, {"frequency_cm-1": 1108, "symmetry": "E2", "relative_intensity": null, "raman_active": true, "kinetic_energy": "H 85%", "motion": "bends BH₄ groups"}, {"frequency_cm-1": 1108, "symmetry": "A1", "relative_intensity": null, "raman_active": true, "kinetic_energy": "H 86%", "motion": "bends BH₄ groups"}, {"frequency_cm-1": 1108, "symmetry": "B1", "relative_intensity": null, "raman_active": false, "kinetic_energy": "H 83%, B 16%", "motion": "bends BH₄ groups"}, {"frequency_cm-1": 1110, "symmetry": "A2 (∥ c)", "relative_intensity": 5, "raman_active": false, "kinetic_energy": "H 85%", "motion": "bends BH₄ groups"}, {"frequency_cm-1": 1112, "symmetry": "E2", "relative_intensity": null, "raman_active": true, "kinetic_energy": "H 86%", "motion": "bends BH₄ groups"}, {"frequency_cm-1": 1112, "symmetry": "A2 (∥ c)", "relative_intensity": 7, "raman_active": false, "kinetic_energy": "H 81%, B 19%", "motion": "bends BH₄ groups"}, {"frequency_cm-1": 1124, "symmetry": "E2", "relative_intensity": null, "raman_active": true, "kinetic_energy": "H 84%, B 16%", "motion": "bends BH₄ groups"}, {"frequency_cm-1": 1125, "symmetry": "B2", "relative_intensity": null, "raman_active": false, "kinetic_energy": "H 86%", "motion": "bends BH₄ groups"}, {"frequency_cm-1": 1129, "symmetry": "E1 (⊥ c)", "relative_intensity": 6, "raman_active": true, "kinetic_energy": "H 86%", "motion": "bends BH₄ groups"}, {"frequency_cm-1": 1228, "symmetry": "B1", "relative_intensity": null, "raman_active": false, "kinetic_energy": "H 85%", "motion": "bends BH₄ groups"}, {"frequency_cm-1": 1231, "symmetry": "E1 (⊥ c)", "relative_intensity": 15, "raman_active": true, "kinetic_energy": "H 86%", "motion": "bends BH₄ groups"}, {"frequency_cm-1": 1233, "symmetry": "E2", "relative_intensity": null, "raman_active": true, "kinetic_energy": "H 100%", "motion": "bends BH₄ groups"}, {"frequency_cm-1": 1236, "symmetry": "A1", "relative_intensity": null, "raman_active": true, "kinetic_energy": "H 100%", "motion": "bends BH₄ groups"}, {"frequency_cm-1": 1237, "symmetry": "B2", "relative_intensity": null, "raman_active": false, "kinetic_energy": "H 87%", "motion": "bends BH₄ groups"}, {"frequency_cm-1": 1237, "symmetry": "E1 (⊥ c)", "relative_intensity": 8, "raman_active": true, "kinetic_energy": "H 86%", "motion": "bends BH₄ groups"}, {"frequency_cm-1": 1240, "symmetry": "A2 (∥ c)", "relative_intensity": 1, "raman_active": false, "kinetic_energy": "H 99%", "motion": "bends BH₄ groups"}, {"frequency_cm-1": 1241, "symmetry": "E2", "relative_intensity": null, "raman_active": true, "kinetic_energy": "H 99%", "motion": "bends BH₄ groups"}, {"frequency_cm-1": 1242, "symmetry": "E2", "relative_intensity": null, "raman_active": true, "kinetic_energy": "H 99%", "motion": "bends BH₄ groups"}, {"frequency_cm-1": 1243, "symmetry": "A1", "relative_intensity": null, "raman_active": true, "kinetic_energy": "H 100%", "motion": "bends BH₄ groups"}, {"frequency_cm-1": 1284, "symmetry": "E2", "relative_intensity": null, "raman_active": true, "kinetic_energy": "H 100%", "motion": "bends BH₄ groups"}, {"frequency_cm-1": 1288, "symmetry": "A1", "relative_intensity": null, "raman_active": true, "kinetic_energy": "H 100%", "motion": "bends BH₄ groups"}, {"frequency_cm-1": 1339, "symmetry": "A1", "relative_intensity": null, "raman_active": true, "kinetic_energy": "H 100%", "motion": "bends BH₄ groups"}, {"frequency_cm-1": 1339, "symmetry": "E2", "relative_intensity": null, "raman_active": true, "kinetic_energy": "H 100%", "motion": "bends BH₄ groups"}, {"frequency_cm-1": 1341, "symmetry": "A2 (∥ c)", "relative_intensity": 0, "raman_active": false, "kinetic_energy": "H 100%", "motion": "bends BH₄ groups"}, {"frequency_cm-1": 1342, "symmetry": "E2", "relative_intensity": null, "raman_active": true, "kinetic_energy": "H 100%", "motion": "bends BH₄ groups"}, {"frequency_cm-1": 2363, "symmetry": "A1", "relative_intensity": null, "raman_active": true, "kinetic_energy": "H 100%", "motion": "stretches B–H symmetrically"}, {"frequency_cm-1": 2364, "symmetry": "E2", "relative_intensity": null, "raman_active": true, "kinetic_energy": "H 100%", "motion": "stretches B–H symmetrically"}, {"frequency_cm-1": 2367, "symmetry": "A2 (∥ c)", "relative_intensity": 0, "raman_active": false, "kinetic_energy": "H 100%", "motion": "stretches B–H symmetrically"}, {"frequency_cm-1": 2368, "symmetry": "E2", "relative_intensity": null, "raman_active": true, "kinetic_energy": "H 100%", "motion": "stretches B–H symmetrically"}, {"frequency_cm-1": 2398, "symmetry": "B1", "relative_intensity": null, "raman_active": false, "kinetic_energy": "H 91%", "motion": "stretches B–H antisymmetrically"}, {"frequency_cm-1": 2399, "symmetry": "E1 (⊥ c)", "relative_intensity": 53, "raman_active": true, "kinetic_energy": "H 91%", "motion": "stretches B–H antisymmetrically"}, {"frequency_cm-1": 2402, "symmetry": "E2", "relative_intensity": null, "raman_active": true, "kinetic_energy": "H 99%", "motion": "stretches B–H symmetrically"}, {"frequency_cm-1": 2403, "symmetry": "E1 (⊥ c)", "relative_intensity": 93, "raman_active": true, "kinetic_energy": "H 91%", "motion": "stretches B–H antisymmetrically"}, {"frequency_cm-1": 2404, "symmetry": "A1", "relative_intensity": null, "raman_active": true, "kinetic_energy": "H 98%", "motion": "stretches B–H"}, {"frequency_cm-1": 2406, "symmetry": "B2", "relative_intensity": null, "raman_active": false, "kinetic_energy": "H 91%", "motion": "stretches B–H antisymmetrically"}, {"frequency_cm-1": 2406, "symmetry": "B1", "relative_intensity": null, "raman_active": false, "kinetic_energy": "H 90%", "motion": "stretches B–H antisymmetrically"}, {"frequency_cm-1": 2409, "symmetry": "E2", "relative_intensity": null, "raman_active": true, "kinetic_energy": "H 91%", "motion": "stretches B–H antisymmetrically"}, {"frequency_cm-1": 2410, "symmetry": "E1 (⊥ c)", "relative_intensity": 54, "raman_active": true, "kinetic_energy": "H 90%", "motion": "stretches B–H antisymmetrically"}, {"frequency_cm-1": 2416, "symmetry": "A2 (∥ c)", "relative_intensity": 100, "raman_active": false, "kinetic_energy": "H 90%", "motion": "stretches B–H antisymmetrically"}, {"frequency_cm-1": 2418, "symmetry": "A1", "relative_intensity": null, "raman_active": true, "kinetic_energy": "H 92%", "motion": "stretches B–H"}, {"frequency_cm-1": 2420, "symmetry": "E1 (⊥ c)", "relative_intensity": 0, "raman_active": true, "kinetic_energy": "H 90%", "motion": "stretches B–H antisymmetrically"}, {"frequency_cm-1": 2423, "symmetry": "B2", "relative_intensity": null, "raman_active": false, "kinetic_energy": "H 90%", "motion": "stretches B–H antisymmetrically"}, {"frequency_cm-1": 2433, "symmetry": "E2", "relative_intensity": null, "raman_active": true, "kinetic_energy": "H 91%", "motion": "stretches B–H antisymmetrically"}, {"frequency_cm-1": 2441, "symmetry": "A2 (∥ c)", "relative_intensity": 19, "raman_active": false, "kinetic_energy": "H 91%", "motion": "stretches B–H antisymmetrically"}, {"frequency_cm-1": 2451, "symmetry": "E1 (⊥ c)", "relative_intensity": 0, "raman_active": true, "kinetic_energy": "H 91%", "motion": "stretches B–H antisymmetrically"}, {"frequency_cm-1": 2454, "symmetry": "B2", "relative_intensity": null, "raman_active": false, "kinetic_energy": "H 90%", "motion": "stretches B–H antisymmetrically"}, {"frequency_cm-1": 2468, "symmetry": "E2", "relative_intensity": null, "raman_active": true, "kinetic_energy": "H 91%", "motion": "stretches B–H antisymmetrically"}, {"frequency_cm-1": 2469, "symmetry": "B1", "relative_intensity": null, "raman_active": false, "kinetic_energy": "H 91%", "motion": "stretches B–H antisymmetrically"}, {"frequency_cm-1": 2474, "symmetry": "E1 (⊥ c)", "relative_intensity": 40, "raman_active": true, "kinetic_energy": "H 91%", "motion": "stretches B–H antisymmetrically"}]}}, "ground_state": {"method": "r²SCAN", "program": "dft", "energy_above_hull_meV_per_atom": 7, "magnetic_order": "none"}, "notes_on_the_results": {"notes": ["The second strongest line, at 2403 cm⁻¹, is 93% as strong as the strongest, so a small error could make them change places. No line or strength counts as a value, since the structure is unstable.", "The Born charges, as means over directions and each element's atoms, are 1.22 for Rb, 1.03 for Li, 0.17 for B and −0.32 for H.", "An imaginary frequency means that in r²SCAN the crystal would distort along that vibration. Moving the atoms along the vibration at 276i cm⁻¹ would lower the space group to P3_212."]}, "run_times": {"this_property": ["r²SCAN DFPT Γ-point phonons, permittivity and Born charges with their ground state (54 atoms, 32 k-points, further k-points of its own for the field's response): 98 s on 16 vCPUs (AMD EPYC)."]}}